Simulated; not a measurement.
{"formula": "Mg2Ir5GeB2", "space_group": "P4/mbm", "property": "vacancy", "of": {"defect": "Ge vacancy", "charge": 0}, "method": {"name": "r²SCAN supercell, relaxed in a fixed cell", "program": "dft", "known_error": "In 25 pure metals the vacancy's energy was 0.3 eV from the measured one on average and up to 1.1 eV off; no alloy or metallic compound was checked, and of magnetic compounds only two oxides, whose O vacancies were 0.3 and 0.9 eV too high."}, "notes": ["It is in a supercell of 80 atoms that repeats every 11.1 Å.", "In the compound the chemical potential of Ge is at most its element's, and wherever it is lower, the vacancy costs less by as much.", "The values leave out spin–orbit coupling."], "caution": "Some of these results are doubtful; see the notes after them.", "structure": {"cell": {"a": 9.407, "c": 2.92}, "sites": [["Mg", "4g", 0.175, 0.675, 0], ["Ir", "2c", 0, 0.5, 0.5], ["Ir", "8j", 0.0727, 0.213, 0.5], ["Ge", "2a", 0, 0, 0], ["B", "4g", 0.375, 0.875, 0]], "relaxed_in": "r²SCAN", "starting_structure": "a calculated one from the Materials Project"}, "values": {"formation_energy_with_its_atom_put_in_its_element_eV": 1.43, "the_same_with_no_atom_moved_eV": 1.91, "element_as": "Ge (space group Fd-3m)", "change_of_net_moment_muB": 0.0}, "ground_state": {"method": "r²SCAN", "program": "dft", "energy_above_hull_meV_per_atom": 0, "magnetic_order": "none"}, "notes_on_the_results": {"notes": ["The energy with no atom moved is rough, since it adds the gain by relaxing as found on the relaxation's coarser k-points.", "Relaxing moves the nearest atoms: 8 Ir by 0.01 Å outwards; 2 Ge by 0.15 Å inwards.", "The defect shifts the Fermi level of so small a cell, so the energy can lie 0.5 eV above a lone defect's.", "The final run's finer k-points lowered the vacancy's energy by 0.18 eV, which is included. A learned potential (PET-OMat) gave DFT its first guess, and found no other low minimum by pushing the atoms around this vacancy."]}, "run_times": {"this_property": ["The learned potential PET-OMat, relaxations of a supercell with a vacancy (79 atoms, 1 defect position): 35 s on 16 vCPUs (AMD EPYC).", "r²SCAN relaxation in a fixed cell, 2 runs (3×3×3 k-mesh, 5 steps): 25 s (79 atoms) and 30 s (80 atoms) on 16 vCPUs.", "r²SCAN single point, 5 runs: from 26 s (20 atoms, 576 k-points) to 2.0 min (79 atoms, 3×3×3 k-mesh, spin-polarised) on 16 vCPUs (Intel Xeon), summing to 5.8 min.", "r²SCAN single point (20 atoms, 108 k-points): 21 s on 4 vCPUs (Intel Xeon).", "Together these used 2.0 vCPU-hours.", "Its runs, timed or not, include those on the perfect crystal, but not any shared ones behind its element's energy."]}}